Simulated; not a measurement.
{"material": "amorphous SiO₂/largely crystalline HfO₂ with an oxide layer of 50% Mg and 50% V, at 3.6×10¹⁴ cations/cm²", "family": "thinner and thicker dipole layers between amorphous silica and largely crystalline hafnia", "design": {"dopant": "V", "codopant": "Mg", "share": 50, "cations": 4}, "added_cations_1e14_per_cm2": {"Mg": 1.81, "V": 1.81}, "method": "Learned potentials made this structure. NEP89 quenched the two films, and PET-MAD relaxed them, and then, with every mass set to 25 u, melted the middle of the stack at 5000 K, held it at 3200 K for 4.5 ps, cooled it to 1400 K in 9 ps and then to 100 K, and relaxed it. r²SCAN at 500 eV (PAW, Γ point, dipole correction) then relaxed it for up to 12 steps, towards 0.12 eV/Å. Atoms tagged 0 stayed where the potentials put them, and those tagged 2 moved as one body. The undoped stacks' and crystalline oxides' values were calculated beforehand in the DFT code, with the same PAW files. A threshold shift is the vacuum step of a blank, which is the same stack with a layer of HfO₂, less this stack's. The blank's layer has as many cations as this one. What HSE06 adds to the blank is taken from a blank with eight. No cell was tested for whether bonds still join the silica to the hafnia.", "check_against_measurements": "At this dose the method failed its check. With La, Al and Y, mean shifts from the blank were 0.165 V off, where predicting no shift gives 0.166, though the three came out in the measured order. From the stack with no layer, which wasn't the check's zero, they were 0.05 V off. The measured values were interpolated or scaled from other doses, and the other elements and quantities are unchecked at this one. Measured with Mg alone, in other stacks: −0.2 V (Ritzenthaler et al., ICICDT 2015) and −0.5 V (Sato et al., VLSI Symposium 2008), both at unknown doses. No measured shift was compared for V.", "limits": "There is no silicon channel, gate metal or fixed charge, and the layer was put at the interface by hand. The potentials have no explicit long-range electrostatics. PET-MAD's energies favour large dipoles more than r²SCAN's do, so it probably exaggerates differences between layers. The slab's free faces can set its gap. The melt's height is fixed by an assumed volume for each oxide, which the added thickness mostly repeats.", "note": "This is one small glass. Its step scatters from glass to glass by 0.6 to 1.2 V, depending on the layer, so only the mean of many is a prediction. A state's shares are as the DFT code divides it among the atoms, and another division would give other shares.", "zero_of_the_shifts": "The blank only adds HfO₂ to HfO₂, which should shift nothing, yet its vacuum step lies 0.21 ± 0.05 V from that of the stack with no layer, for an unknown cause. So the zero of these shifts is unsure by about that much, and those from the blank were mostly more negative than the measured ones. This layer's mean shift is negative from the blank and positive from the stack with no layer, so the calculation doesn't show which way it moves a threshold.", "threshold_shift_of_all_cells_V": {"mean": -0.188, "standard_error": 0.069, "cells": 125, "mean_from_the_stack_with_no_layer": 0.022}, "r2SCAN": {"vacuum_step_hafnia_less_silica_eV": -1.792, "slab_gap_eV": 2.298, "highest_filled_state_shares": {"O": 0.96, "Si": 0.0, "Hf": 0.02, "Mg": 0.01, "V": 0.01}, "lowest_empty_state_shares": {"O": 0.27, "Si": 0.01, "Hf": 0.02, "Mg": 0.0, "V": 0.7}, "threshold_shift_V": 0.793, "largest_force_left_eV_per_angstrom": 0.113, "dopants": {"Mg": {"effective_coordination_number": 4.13, "oxygen_bond_angstrom": 2.004, "share_of_its_oxygens_on_Si": 0.11, "share_of_its_oxygens_on_Hf": 0.89}, "V": {"effective_coordination_number": 3.69, "oxygen_bond_angstrom": 1.717, "share_of_its_oxygens_on_Si": 0.33, "share_of_its_oxygens_on_Hf": 0.56}}, "Si_O_Si_bridges": 44, "oxygens_on_one_Si": 8, "O_O_bonds": 0}, "structure_from_the_learned_potentials": {"cell_angstrom": [10.5, 10.5, 28.0], "elements": "O O Si O O O O Si Si O O Si O O O Si O O Si Si Si O O Si O O O Si O O Si Si O O O O O Si Si O O O Si Si O O Si O O Si O O O O O O O O O Si O Si Si O O O O Si Si O O Si O Hf O Hf O Hf Hf O O Hf Hf O O O O Hf O O O O O O O Hf O Hf O Hf O Hf O O Hf O O Hf O O O Hf O Hf O O O O O Hf O O O Hf O O O O Hf Hf O Hf Hf Hf O O O Hf O O O O O Hf O Mg O Mg V O O O O O V", "tags": "01110100010100111001001000001100110001001010111011101010000110101111011111221112112122221122211211111212211122222222111112111212122112122221122211111111111", "positions_angstrom": [[2.293, 9.936, 7.312], [7.791, 0.499, 10.068], [4.185, 6.375, 11.552], [3.272, 5.033, 11.157], [10.026, 10.475, 7.517], [4.685, 6.368, 13.096], [7.614, 9.796, 6.208], [3.198, 8.731, 6.718], [0.568, 2.601, 8.785], [6.371, 8.85, 12.075], [9.346, 1.275, 5.42], [2.653, 8.585, 12.598], [1.461, 1.271, 8.793], [9.196, 4.045, 5.552], [5.645, 3.023, 11.872], [6.811, 5.993, 9.86], [8.453, 10.022, 16.598], [6.15, 9.936, 8.364], [1.002, 10.329, 8.211], [7.127, 3.595, 11.709], [3.392, 6.002, 7.594], [3.493, 7.612, 7.87], [7.504, 4.432, 13.069], [0.441, 7.893, 5.917], [5.853, 1.203, 6.402], [0.282, 7.858, 7.559], [1.754, 5.787, 7.66], [6.083, 5.442, 6.859], [8.157, 6.795, 10.345], [1.682, 9.726, 12.003], [0.398, 6.431, 8.369], [9.341, 2.633, 6.341], [7.166, 4.471, 10.339], [3.734, 2.664, 10.07], [2.081, 8.043, 5.645], [0.166, 2.857, 7.243], [4.703, 9.292, 6.236], [3.048, 4.074, 9.811], [6.062, 10.117, 6.747], [10.09, 9.16, 5.336], [9.97, 6.321, 12.491], [6.029, 2.026, 8.863], [0.534, 6.519, 13.76], [9.2, 10.286, 6.112], [0.856, 9.45, 9.552], [1.474, 3.789, 9.47], [0.377, 9.728, 11.066], [9.614, 5.577, 7.774], [10.121, 0.623, 11.335], [4.456, 2.03, 11.373], [9.682, 2.449, 9.594], [6.267, 6.156, 8.302], [10.253, 7.172, 15.075], [4.55, 5.86, 6.392], [3.336, 2.126, 12.54], [10.116, 6.56, 5.405], [7.469, 5.895, 6.086], [5.995, 3.833, 6.863], [8.076, 2.392, 7.32], [6.248, 0.567, 9.566], [3.246, 7.671, 11.374], [9.087, 5.544, 6.197], [8.944, 1.478, 10.653], [3.85, 4.76, 8.563], [9.792, 8.582, 11.384], [4.371, 6.771, 15.764], [5.497, 6.467, 10.657], [9.611, 7.018, 11.06], [6.465, 2.39, 7.345], [8.246, 2.447, 11.727], [0.254, 6.543, 9.958], [4.919, 5.783, 14.583], [7.886, 4.613, 17.037], [7.96, 0.34, 18.48], [4.575, 0.374, 20.654], [8.067, 1.636, 22.233], [2.826, 9.622, 19.038], [1.075, 5.82, 18.581], [9.771, 3.531, 17.125], [6.313, 2.787, 22.662], [2.824, 6.751, 18.194], [2.637, 3.566, 13.761], [9.813, 4.222, 21.131], [8.391, 2.137, 17.622], [4.574, 5.624, 20.649], [9.82, 0.346, 22.608], [1.063, 0.38, 20.65], [4.569, 6.884, 22.231], [2.235, 2.589, 15.354], [5.945, 6.8, 18.28], [9.822, 8.037, 22.66], [8.07, 8.352, 20.847], [4.571, 8.351, 20.842], [6.444, 9.595, 18.995], [4.236, 4.337, 14.525], [4.567, 1.636, 22.234], [3.072, 1.403, 18.101], [4.459, 5.482, 18.547], [4.606, 9.195, 17.098], [2.538, 3.089, 17.222], [1.318, 5.084, 13.855], [1.064, 1.637, 22.232], [4.517, 3.889, 17.259], [1.064, 3.104, 20.841], [1.066, 6.887, 22.227], [0.638, 2.078, 17.688], [9.331, 3.995, 15.129], [6.426, 2.952, 17.514], [6.323, 0.346, 22.605], [4.566, 3.098, 20.839], [2.816, 5.594, 22.593], [9.819, 9.474, 21.134], [8.062, 5.63, 20.65], [2.815, 4.217, 21.128], [8.064, 3.103, 20.843], [1.058, 5.627, 20.647], [6.349, 4.468, 19.041], [1.059, 4.606, 16.991], [1.713, 7.623, 13.501], [5.939, 7.869, 16.462], [10.033, 7.055, 18.194], [2.817, 8.034, 22.659], [1.044, 9.33, 17.015], [4.784, 0.265, 18.44], [9.749, 4.544, 18.933], [6.317, 5.594, 22.606], [5.867, 1.049, 16.821], [6.317, 8.036, 22.664], [9.718, 8.358, 16.614], [6.322, 9.47, 21.136], [8.075, 0.379, 20.652], [1.183, 0.256, 18.477], [7.915, 6.003, 18.46], [6.315, 4.221, 21.133], [6.208, 0.611, 13.549], [9.814, 2.788, 22.66], [2.817, 0.345, 22.601], [8.068, 6.884, 22.235], [2.816, 2.786, 22.658], [7.911, 7.432, 16.983], [9.794, 10.005, 18.978], [1.069, 8.354, 20.837], [9.813, 5.596, 22.603], [2.82, 9.47, 21.134], [6.903, 2.937, 15.297], [6.978, 0.382, 15.358], [6.457, 8.923, 14.866], [2.834, 8.483, 17.343], [5.67, 9.532, 13.329], [2.688, 4.337, 19.039], [5.143, 0.634, 10.788], [6.254, 1.716, 19.075], [3.858, 9.28, 13.411], [6.5, 5.761, 15.078], [7.674, 4.318, 14.808]]}, "structure_after_r2SCAN": {"cell_angstrom": [10.5, 10.5, 28.0], "elements": "O O Si O O O O Si Si O O Si O O O Si O O Si Si Si O O Si O O O Si O O Si Si O O O O O Si Si O O O Si Si O O Si O O Si O O O O O O O O O Si O Si Si O O O O Si Si O O Si O Hf O Hf O Hf Hf O O Hf Hf O O O O Hf O O O O O O O Hf O Hf O Hf O Hf O O Hf O O Hf O O O Hf O Hf O O O O O Hf O O O Hf O O O O Hf Hf O Hf Hf Hf O O O Hf O O O O O Hf O Mg O Mg V O O O O O V", "tags": "01110100010100111001001000001100110001001010111011101010000110101111011111221112112122221122211211111212211122222222111112111212122112122221122211111111111", "positions_angstrom": [[2.293, 9.936, 7.312], [7.783, 0.494, 10.071], [4.057, 6.194, 11.562], [3.193, 4.844, 11.164], [10.026, 10.475, 7.517], [4.538, 6.113, 13.106], [7.614, 9.796, 6.208], [3.198, 8.731, 6.718], [0.568, 2.601, 8.785], [5.969, 8.498, 11.901], [9.346, 1.275, 5.42], [2.425, 8.298, 12.652], [1.461, 1.271, 8.793], [9.196, 4.045, 5.552], [5.558, 2.82, 11.833], [6.698, 5.917, 9.87], [8.243, 9.371, 16.42], [6.15, 9.936, 8.364], [1.002, 10.329, 8.211], [7.003, 3.497, 11.704], [3.392, 6.002, 7.594], [3.493, 7.612, 7.87], [7.249, 4.324, 13.096], [0.441, 7.893, 5.917], [5.853, 1.203, 6.402], [0.282, 7.858, 7.559], [1.754, 5.787, 7.66], [6.083, 5.442, 6.859], [8.03, 6.736, 10.314], [1.48, 9.478, 12.103], [0.398, 6.431, 8.369], [9.341, 2.633, 6.341], [7.051, 4.397, 10.355], [3.726, 2.58, 9.931], [2.081, 8.043, 5.645], [0.166, 2.857, 7.243], [4.703, 9.292, 6.236], [3.041, 4.0, 9.758], [6.062, 10.117, 6.747], [10.09, 9.16, 5.336], [9.779, 6.188, 12.388], [6.029, 2.026, 8.863], [0.325, 6.155, 13.66], [9.2, 10.286, 6.112], [0.835, 9.467, 9.571], [1.459, 3.788, 9.447], [0.266, 9.646, 11.067], [9.614, 5.577, 7.774], [10.078, 0.577, 11.375], [4.374, 1.876, 11.239], [9.698, 2.429, 9.624], [6.267, 6.156, 8.302], [10.03, 6.621, 15.027], [4.55, 5.86, 6.392], [3.174, 1.846, 12.312], [10.116, 6.56, 5.405], [7.469, 5.895, 6.086], [5.995, 3.833, 6.863], [8.076, 2.392, 7.32], [6.25, 0.552, 9.542], [3.059, 7.451, 11.407], [9.087, 5.544, 6.197], [8.93, 1.468, 10.669], [3.85, 4.76, 8.563], [9.626, 8.532, 11.302], [3.96, 6.282, 15.741], [5.334, 6.308, 10.622], [9.483, 6.96, 10.996], [6.465, 2.39, 7.345], [8.212, 2.434, 11.733], [0.192, 6.539, 9.948], [4.574, 5.363, 14.536], [7.662, 3.99, 16.812], [7.7, -0.335, 18.284], [4.333, -0.413, 20.419], [7.825, 0.849, 21.998], [2.611, 8.878, 18.814], [0.834, 5.083, 18.373], [9.545, 2.797, 16.899], [6.071, 2.0, 22.427], [2.562, 6.039, 18.059], [2.311, 3.141, 13.561], [9.571, 3.435, 20.896], [8.109, 1.448, 17.333], [4.332, 4.837, 20.414], [9.578, -0.442, 22.372], [0.821, -0.408, 20.415], [4.327, 6.096, 21.995], [1.978, 2.034, 15.082], [5.712, 6.078, 18.114], [9.58, 7.25, 22.425], [7.828, 7.565, 20.612], [4.329, 7.564, 20.607], [6.225, 8.862, 18.742], [3.874, 3.951, 14.329], [4.325, 0.849, 21.998], [2.825, 0.666, 17.829], [4.204, 4.784, 18.312], [4.385, 8.547, 16.898], [2.291, 2.375, 16.979], [1.03, 4.688, 13.647], [0.822, 0.85, 21.997], [4.257, 3.2, 17.016], [0.822, 2.316, 20.606], [0.824, 6.1, 21.992], [0.402, 1.34, 17.44], [9.02, 3.266, 14.941], [6.159, 2.26, 17.293], [6.081, -0.441, 22.37], [4.324, 2.311, 20.603], [2.574, 4.807, 22.357], [9.577, 8.687, 20.899], [7.82, 4.842, 20.415], [2.573, 3.43, 20.893], [7.822, 2.316, 20.608], [0.816, 4.84, 20.412], [6.107, 3.724, 18.812], [0.813, 3.897, 16.767], [1.516, 7.275, 13.526], [5.777, 7.236, 16.341], [9.789, 6.324, 18.1], [2.575, 7.247, 22.423], [0.891, 8.615, 16.791], [4.524, -0.45, 18.217], [9.503, 3.773, 18.714], [6.075, 4.807, 22.371], [5.655, 0.368, 16.61], [6.075, 7.249, 22.429], [9.507, 7.753, 16.597], [6.08, 8.682, 20.901], [7.833, -0.408, 20.417], [1.003, -0.491, 18.24], [7.692, 5.313, 18.294], [6.073, 3.434, 20.898], [6.075, 0.117, 13.498], [9.572, 2.001, 22.425], [2.575, -0.442, 22.366], [7.826, 6.097, 21.999], [2.574, 1.999, 22.423], [7.706, 6.81, 16.911], [9.56, 9.206, 18.701], [0.827, 7.567, 20.601], [9.571, 4.808, 22.367], [2.578, 8.683, 20.898], [6.496, 2.508, 15.066], [6.864, -0.289, 15.234], [6.236, 8.308, 14.715], [2.676, 7.664, 16.953], [5.426, 9.087, 13.273], [2.447, 3.577, 18.806], [5.087, 0.504, 10.685], [6.018, 0.999, 18.87], [3.623, 8.954, 13.508], [6.107, 5.31, 15.164], [7.398, 3.851, 14.792]]}, "run_times": ["melt and quench of 2 cells with the learned potential PET-MAD, 64 runs (155 atoms): 1,816 to 5,618 s each on 4 vCPUs (AMD EPYC, Intel Xeon).", "r²SCAN relaxation, 128 runs (155 atoms): 90 to 798 s each on 16 vCPUs (AMD EPYC, Intel Xeon).", "HSE06 single point, 4 runs (155 atoms): 434 to 780 s each on 16 vCPUs (AMD EPYC)."]}